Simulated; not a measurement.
{"formula": "MgGa2O4", "space_group": "P4_122", "property": "point defect", "of": {"defect": "Mg vacancy"}, "method": {"name": "HSE06 supercell at one k-point, with the atoms held where r²SCAN left them after a search in PBEsol, and corrected for its size", "program": "VASP 6.6.1, with our DFT code for the band gap and the permittivities, and pydefect 0.10.1 for the correction", "known_error": "This sort of defect wasn't checked systematically, but donors' levels deeper than 0.1 eV were 0.3 eV from measured ones on average, and anion vacancies' 0.5 eV; it binds localised holes less deeply than our study in r²SCAN, by up to 2 eV in the widest gaps."}, "notes": ["Charges from +4 to −2 were calculated, in a supercell of 112 atoms whose images lie 11.7 Å apart. There, at one mean-value k-point, away from Γ, VASP relaxed 55 defect structures with PBEsol, and then, with r²SCAN, the best at each charge that the defect held. A relaxation stops, often at its first step in the second functional, once it is predicted to gain under 4 meV more in the first or 8 meV in the second, and that gain is counted. One that runs out of steps may have up to 50 meV left. The size correction (after Kumagai and Oba) uses a static permittivity of 9.5 to 9.6 by axis.", "At a charge of 0 or above, the vacancy's holes can bond the anions around it in many ways. So further starting structures brought those anions together, or moved one towards the empty site. The most promising new structures, if any, were also relaxed in r²SCAN, and count where it finds them clearly lower. A still lower one isn't ruled out.", "Only the nearest neighbours are listed, so longer bonds may be left out.", "The remaining notes are on the crystal's structure and ground state.", "The gap in r²SCAN is typically 20 to 30% too narrow, by our tests."], "caution": "Some of these results are doubtful; see the notes after them.", "structure": {"cell": {"a": 5.849, "c": 8.264}, "sites": [["Mg", "4a", 0, 0.2448, 0], ["Ga", "4b", 0.5, 0.2427, 0], ["Ga", "4c", 0.2533, 0.2533, 0.375], ["O", "8d", 0.0106, 0.2579, 0.751], ["O", "8d", 0.258, 0.4865, 0.9899]], "relaxed_in": "r²SCAN", "starting_structure": "a calculated one from the Open Quantum Materials Database"}, "values": {"host_band_gap_eV": 4.76, "stable_charges": null, "transition_levels": [{"charges": "+2/-1", "above_valence_band_eV": null, "below_conduction_band_eV": null}, {"charges": "-1/-2", "above_valence_band_eV": 1.7, "below_conduction_band_eV": 3.06}]}, "ground_state": {"method": "r²SCAN", "program": "our DFT code", "energy_above_hull_meV_per_atom": 0, "magnetic_order": "none"}, "notes_on_the_results": {"notes": ["VASP then ran HSE06 on four of the defect's structures and on the perfect cell, with the atoms held. Those are the states that were stable in r²SCAN or might become so, and the hybrid hasn't tested any other charge. The valence-band top is the perfect cell's highest level, moved by r²SCAN's step from its k-point to the true top, and the gap of 4.8 eV is HSE06's by our DFT code.", "As the Fermi level rises through the gap, the defect's charge seems to go from +2 to −1, then −2. (+2/−1) isn't settled: at a charge of 0, a further hole may well be held like the one before it, but this method can't show by how much. The charge of +2 may not be stable at all, since the state at a charge of 0 may lie lower. (−1/−2) lies 1.70 eV above the valence-band top and 3.06 eV below the conduction-band bottom.", "Counting from the valence-band top, the study from r²SCAN's energies, in the same gap, has (+2/−1) unsettled at 0.85 eV; (−1/−2) at 2.33 eV. That study's energy at a charge of −1 isn't plain r²SCAN's, whose self-interaction tends to spread a carrier. The trapped hole's energy is taken from its orbital, as calculated in the same structure without that carrier. Not all of that study's levels are settled.", "At a charge of −2, its 6 nearest O (at first 2.04 to 2.07 Å away) move about 0.15 Å outwards. At a charge of −1, with one unpaired electron and 74% of the atoms' spin on one O, its 6 nearest O (at first 2.04 to 2.07 Å away) move about 0.1 Å outwards. At a charge of +2, one O atom nearby moves 1.9 Å, into the empty site, and then has 2 O at 1.43 to 1.54 Å.", "At a charge of +2, HSE06 leaves a force of 1.3 eV/Å, net of any in the perfect cell, on an atom, so that state might gain up to some tenths of an eV by relaxing. With self-interaction taken out, the study in r²SCAN traps a hole 2.33 eV from the valence-band top, at a charge of −1. Methods can differ by half an eV or more on such a carrier, even on one structure.", "These further numbers aren't settled. By HSE06's own states, at +2, −1 and −2, (+2/−1) lies 1.16 eV above the valence-band top.", "The study in r²SCAN has these doubts, which the hybrid hasn't tested. With the Fermi level at the valence-band top, Ga on Mg's site and a distant vacancy of Ga together cost 0.7 eV less, so there this vacancy may turn into such a pair.", "HSE06 often makes so wide a gap too narrow, by a few tenths of an eV or, in the widest, by over 2 eV, so levels may lie further from one edge or both than is given, and one just inside the true gap may be missed."]}, "run_times": {"this_property": ["Our DFT code, r²SCAN single point (28 atoms, 36 k-points): 18 s on 4 vCPUs (AMD EPYC).", "Our DFT code, HSE06 single point (28 atoms, 32 k-points): 75 s on 16 vCPUs (AMD EPYC).", "Our DFT code, r²SCAN single point with band energies (28 atoms, 64 k-points, bands at 4 k-points): 19 s on 4 vCPUs (Intel Xeon).", "Our DFT code, r²SCAN DFPT Γ-point phonons, permittivity and Born charges with their ground state (28 atoms, 36 k-points, further k-points of its own for the field's response): 76 s on 16 vCPUs (AMD EPYC).", "pydefect, finite-size charge corrections, 66 runs: 1 to 4 s each on 4 vCPUs, summing to 2.8 min.", "Its runs, timed or not, include those on the perfect crystal, and the semilocal search for the defect's structures."]}}